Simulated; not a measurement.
{"about": "The threshold displacement energy is the least kinetic energy that one atom of a crystal has to be given for a defect to be left behind. It decides which ions and electrons damage the crystal in plasma etching, ion implantation and electron microscopy, and it depends strongly on the direction of the kick.", "case": "N, bonded to 3 Si, in Si2N2O (sinoite structure), kicked in one direction (about 3° off [0 1 0], 26° from pointing at a bonded neighbour)", "series": ["Displacing N, bonded to 3 Si, in Si2N2O (sinoite structure), as the kick's direction (indexed in axes of about 8.9, 5.5 and 4.8 Å) changes", "Displacing an atom X, bonded to 3 A, in crystals A2X2Z of the sinoite structure, with the kick's direction fixed (about 3° off [0 1 0], 26° from pointing at a bonded neighbour), as the crystal changes"], "method": "Born–Oppenheimer molecular dynamics in r²SCAN, in VASP (plane waves to 400 eV, the PAW files Si_GW, N_GW_new, O_GW_new, the Γ point alone, no spin, and Gaussian smearing of 0.1 eV), in a cell of 200 atoms at the lattice constants of r²SCAN. One atom of the relaxed crystal is given the kick, and our own velocity Verlet integrator moves the atoms on VASP's forces. Friction on the half of the atoms that lie farthest from the kick stands in for the rest of the crystal. A trajectory ends once every atom is back on a site of its own element, though not necessarily its first one, or once the damage has stopped changing. What is left is then relaxed, and counts as damage if an atom is still out of place and the cell lies over 0.5 eV above the perfect one. The kick is raised in strides of 20%, or more while no atom gets far, and the first stride that leaves damage is halved. Where an atom first went over 1.8 bonds and came back, at under two thirds of the threshold, the kicks 9.5% on either side are tried too.", "limits": "The nuclei are classical and start at rest, with no thermal or zero-point motion, which would blur the threshold. The electrons stay in their lowest state without spin, so excited states and doping play no part. The cell as a whole is neutral, though a vacancy and an interstitial in it can take opposite charges. Damage counts as lasting if it's still there at the end, however small the barrier to its healing, so much of it may not survive at room temperature. A stronger kick doesn't always leave more damage, and a narrow window of damage can be missed between the kicks that were tried, or below them.", "tests_of_the_method": "The cell's size, the friction and the rules for ending a trajectory were tested without DFT, on 180 thresholds in eight classical models of Si, diamond, SiC, GaN, CdTe, quartz and MgO, against longer runs in cells of about 4,000 atoms with no friction, and with the damage relaxed in both. Of the thresholds for any damage, 60% were the same and 86% within 20%, but 8% differed by over a factor of 1.5, and those for a vacancy and an interstitial did about as well. In the same models a search in steps of 9.5% found a lower window of damage in a tenth of the cases, a median 30% lower. The PAW files' errors at short range are from two free atoms' energy in r²SCAN, in VASP at 400 eV, less that with all electrons, in PySCF. Of 24 relaxed vacancy–interstitial pairs that were drawn at random (in Al2O3, AlN, GaAs, Ge, MgO, Si3N4, SiC, SiGe, SiO2), and run for 0.5 ps at about 250 K, 24 lasted. ", "lab_check": "In oxides this method missed its check against measurements. It sets r²SCAN's least threshold for a vacancy and an interstitial, over 10 to 16 directions, against one study's least threshold for each atom, as measured by irradiation with electrons: Al in Al2O3, 16.4 against 18 eV (−9%, Radiation Effects 74, 181 (1983)); O in Al2O3, 21.6 against 76 eV (−72%, Radiation Effects 74, 181 (1983)); O in MgO, 19.7 against 49 eV (−60%, J. Chem. Phys. 90, 807 (1989)). Other measurements for O in Al2O3 run from 40 to 90 eV. The median error is 60%, against a pass mark of 25%. Of the 3 pairs whose measured values differ by a factor of 1.5 or more, 3 are in the right order, against a mark of 80%, and the error in their log ratios is 81% of those ratios' size, against a mark of 50%. That is 3 of the 6 atoms that were planned, and the rest were left out for their cost and their little use in chips. Our damage may be among any element and has to last only a picosecond or less, whereas a measurement is put down to one element, and sees only defects that last far longer. The cause of the miss isn't known. These lowest pairs were each run for 0.5 ps at about 280 K and at 890 K. That of O in Al2O3 healed in one of its two runs, but the next lowest, at 23.7 eV, lasted, as did the other two.", "crystal_in_r²SCAN": {"name": "Si2N2O (sinoite structure)", "axes_in_which_directions_are_indexed_Å": {"a": [8.882, 0.0, 0.0], "b": [0.0, 5.493, 0.0], "c": [0.0, 0.0, 4.853]}, "volume_per_atom_Å³": 11.84, "masses_Da": {"Si": 28.08, "N": 14.01, "O": 16.0}, "shortest_distance_between_the_supercell's_images_Å": 14.3, "the_struck_atom's_bonds_Å": {"Si": [1.72, 1.72, 1.73]}, "the_struck_atom's_Bader_charge": -2.3, "mean_Bader_charges": {"Si": 3.12, "N": -2.3, "O": -1.63}}, "direction": {"name": "about 3° off [0 1 0], 26° from pointing at a bonded neighbour", "unit_vector": [0.007, 0.999, 0.052], "atoms_near_its_line": [{"element": "Si", "ahead_Å": 1.55, "aside_Å": 0.77}, {"element": "N", "ahead_Å": 2.75, "aside_Å": 0.58}, {"element": "Si", "ahead_Å": 4.3, "aside_Å": 1.05}]}, "threshold_displacement_energy_in_r²SCAN": {"for_any_lasting_damage": {"eV": 26.0, "between_eV": [24.8, 27.1]}, "for_a_vacancy_and_an_interstitial": {"eV": 26.0, "between_eV": [24.8, 27.1]}, "about": "Each is the middle of the two kicks that it lies between. The second needs an empty site: one that is left over when as many sites as possible are each given an atom of their own, within 0.8 of their shortest bond, or 0.65 for an atom of another element that has a nearer site. In this open network, an atom with up to four neighbours also fills its first site while it keeps half of them, and has no bond to its own element. And a left-over site with up to four neighbours counts as empty only if the changes in all the atoms' coordination numbers, taken without sign and with 2 more for each bond between anions, add up to more than its own number of neighbours. Otherwise the network is taken to have only switched bonds. The second is usually sought up to three times the first, or 153 eV. The first also counts switched bonds and swapped atoms, if they cost over 0.5 eV. Either counts damage among any of the crystal's elements, and not only the struck one."}, "kicks_tried_in_r²SCAN": [{"kick_eV": 11.9, "outcome": "no damage: the crystal healed", "farthest_move_of_the_struck_atom_Å": 0.98, "most_kinetic_energy_of_another_atom_eV": 3.5, "fs": 136, "steps": 64, "drift_in_energy_as_percent_of_the_kick": 1.8}, {"kick_eV": 14.3, "outcome": "no damage: the crystal healed", "farthest_move_of_the_struck_atom_Å": 1.13, "most_kinetic_energy_of_another_atom_eV": 4.2, "fs": 140, "steps": 69, "drift_in_energy_as_percent_of_the_kick": 2.2}, {"kick_eV": 17.2, "outcome": "no damage: the crystal healed", "farthest_move_of_the_struck_atom_Å": 1.36, "most_kinetic_energy_of_another_atom_eV": 5.1, "fs": 140, "steps": 74, "drift_in_energy_as_percent_of_the_kick": 2.1}, {"kick_eV": 20.6, "outcome": "no damage: the crystal healed", "farthest_move_of_the_struck_atom_Å": 1.69, "most_kinetic_energy_of_another_atom_eV": 6.1, "fs": 124, "steps": 68, "drift_in_energy_as_percent_of_the_kick": 1.5}, {"kick_eV": 24.8, "outcome": "no damage: the crystal healed", "farthest_move_of_the_struck_atom_Å": 2.21, "most_kinetic_energy_of_another_atom_eV": 7.4, "fs": 123, "steps": 70, "drift_in_energy_as_percent_of_the_kick": 1.2}, {"kick_eV": 27.1, "outcome": "damage (empty sites: 1 N; atoms between sites or sharing one: 1 N and 1 Si)", "farthest_move_of_the_struck_atom_Å": 2.85, "most_kinetic_energy_of_another_atom_eV": 8.0, "stored_energy_eV": 7.34, "fs": 426, "steps": 159, "drift_in_energy_as_percent_of_the_kick": 0.2}, {"kick_eV": 29.7, "outcome": "damage (empty sites: 1 N; atoms between sites or sharing one: 1 N and 1 Si)", "farthest_move_of_the_struck_atom_Å": 3.54, "most_kinetic_energy_of_another_atom_eV": 8.7, "stored_energy_eV": 7.34, "fs": 499, "steps": 180, "drift_in_energy_as_percent_of_the_kick": 0.5}], "course_of_the_weakest_damaging_kick_in_r²SCAN": {"kick_eV": 27.1, "columns": ["fs", "the struck atom's distance from its site, Å", "its kinetic energy, eV", "the cell's potential energy, eV"], "rows": [[2.33, 0.44, 22.22, 4.78], [3.51, 0.63, 15.79, 10.72], [5.45, 0.86, 9.04, 13.61], [8.03, 1.05, 10.22, 8.26], [11.82, 1.31, 7.42, 11.61], [17.12, 1.6, 5.21, 14.56], [26.37, 2.05, 4.01, 15.04], [39.17, 2.6, 0.91, 20.68], [59.35, 2.81, 0.71, 20.18], [87.25, 2.71, 0.33, 18.88], [131.74, 2.37, 0.2, 16.53], [195.11, 1.69, 0.6, 15.44], [292.87, 1.53, 0.14, 13.71]], "highest_potential_energy": {"eV": 20.74, "as_percent_of_the_kick": 77, "fs": 41.3, "the_struck_atom's_distance_from_its_site_Å": 2.65}, "most_kinetic_energy_of_another_atom": {"element": "Si", "eV": 7.97, "fs": 8.0}, "closest_approaches_Å": {"N–N": 1.35, "N–O": 2.15, "N–Si": 1.19, "O–O": 2.7, "O–Si": 1.5, "Si–Si": 2.26}, "error_of_the_PAW_files_for_two_free_atoms_that_close_as_percent_of_the_kick": {"N–N": 0.1, "N–Si": 0.0, "O–Si": 0.2}}, "what_it_leaves_in_r²SCAN": {"kick_eV": 27.1, "the_struck_atom_ends": "sharing a site of Si with an atom of Si, 1.4 Å from its start", "empty_sites": [{"element": "N", "from_the_struck_atom's_site_Å": 0.0}], "atoms_out_of_place": 2, "those_atoms": [{"atom": "the struck N (number 4)", "moved_Å": 1.39, "nearest_site": "Si", "from_that_site_Å": 1.23, "from_the_nearest_empty_site_or_its_periodic_image_Å": 1.39, "shares_that_site_with_number": 0, "neighbours_Å": [["N", 1.48], ["Si", 1.66], ["Si", 1.79]]}, {"atom": "another Si (number 0)", "moved_Å": 0.75, "nearest_site": "Si", "from_that_site_Å": 0.75, "from_the_nearest_empty_site_or_its_periodic_image_Å": 1.48, "shares_that_site_with_number": 4, "neighbours_Å": [["O", 1.65], ["N", 1.66], ["N", 1.73], ["Si", 2.37]]}], "atoms_that_took_a_like_atom's_site": 0, "stored_energy_eV": 7.34, "stored_as_percent_of_the_kick": 27}, "energies_by_method": {"about": "Single points in VASP, without spin, on the r²SCAN structures from the kick of 27.1 eV, each less the perfect cell's energy in the same method. They show how far the methods agree on the energies behind the threshold, and aren't thresholds themselves.", "potential_energy_of_its_highest_frame": {"r²SCAN": {"eV": 20.74}, "PBEsol": {"eV": 19.14, "percent_over_r²SCAN": -7.7}, "RPBE": {"eV": 19.06, "percent_over_r²SCAN": -8.1}, "HSE06": {"eV": 20.97, "percent_over_r²SCAN": 1.1}, "with_other_settings": {"r²SCAN on four k-points": {"eV": 20.74, "percent_over_r²SCAN": 0.0}}, "the_methods_agree_on_its_sign": true}, "energy_stored_in_the_relaxed_damage": {"r²SCAN": {"eV": 7.34}, "PBEsol": {"eV": 6.69, "percent_over_r²SCAN": -8.9}, "RPBE": {"eV": 6.65, "percent_over_r²SCAN": -9.5}, "HSE06": {"eV": 7.24, "percent_over_r²SCAN": -1.4}, "with_other_settings": {"r²SCAN on four k-points": {"eV": 7.34, "percent_over_r²SCAN": 0.0}}, "the_methods_agree_on_its_sign": true}, "spin": "In r²SCAN, a start from parallel moments on the atoms around the damage finds no lower state with spin."}, "projectiles_from_r²SCAN's_threshold_for_any_damage": {"about": "The least energy with which each could hand a free atom of this element 26.0 eV, in one head-on collision. These aren't a real ion's thresholds: it loses energy on its way in and pushes on several atoms at once, but in a compound can hand on more by way of another element's atom.", "ions_eV": {"H": 104.0, "He": 37.6, "B": 26.4, "F": 26.6, "Ar": 33.8, "As": 49.0, "Xe": 74.6}, "electron_keV": 145.0}, "doubts": ["Some of these results are doubtful; see the notes after them."], "structures": {"about": "Lengths are in Å, positions are Cartesian, and atoms are counted from 0.", "primitive_cell": {"symbols": ["Si", "Si", "Si", "Si", "N", "N", "N", "N", "O", "O"], "cell": [[4.4412, -2.7465, 0.0], [4.4412, 2.7465, 0.0], [0.0, 0.0, 4.8528]], "positions": [[1.5688, -0.8306, 0.0012], [7.3137, 0.8306, 2.4276], [7.3137, -0.8306, 0.0012], [1.5688, 0.8306, 2.4276], [1.9322, -0.6825, 1.6759], [6.9502, 0.6825, 4.1023], [6.9502, -0.6825, 1.6759], [1.9322, 0.6825, 4.1023], [4.4412, 1.5741, 4.5989], [4.4412, -1.5741, 2.1725]]}, "struck_atom_of_the_primitive_cell": 4, "supercell_in_primitive_vectors": [[2, 0, 2], [-2, -1, 1], [2, -2, -2]], "struck_atom_of_the_supercell": {"number": 4, "starts_at": [-6.95, -0.683, 6.529]}, "supercell_after_the_kick_of_27.1_eV": {"symbols": ["Si", "Si", "Si", "Si", "N", "N", "N", "N", "O", "O", "Si", "Si", "Si", "Si", "N", "N", "N", "N", "O", "O", "Si", "Si", "Si", "Si", "N", "N", "N", "N", "O", "O", "Si", "Si", "Si", "Si", "N", "N", "N", "N", "O", "O", "Si", "Si", "Si", "Si", "N", "N", "N", "N", "O", "O", "Si", "Si", "Si", "Si", "N", "N", "N", "N", "O", "O", "Si", "Si", "Si", "Si", "N", "N", "N", "N", "O", "O", "Si", "Si", "Si", "Si", "N", "N", "N", "N", "O", "O", "Si", "Si", "Si", "Si", "N", "N", "N", "N", "O", "O", "Si", "Si", "Si", "Si", "N", "N", "N", "N", "O", "O", "Si", "Si", "Si", "Si", "N", "N", "N", "N", "O", "O", "Si", "Si", "Si", "Si", "N", "N", "N", "N", "O", "O", "Si", "Si", "Si", "Si", "N", "N", "N", "N", "O", "O", "Si", "Si", "Si", "Si", "N", "N", "N", "N", "O", "O", "Si", "Si", "Si", "Si", "N", "N", "N", "N", "O", "O", "Si", "Si", "Si", "Si", "N", "N", "N", "N", "O", "O", "Si", "Si", "Si", "Si", "N", "N", "N", "N", "O", "O", "Si", "Si", "Si", "Si", "N", "N", "N", "N", "O", "O", "Si", "Si", "Si", "Si", "N", "N", "N", "N", "O", "O", "Si", "Si", "Si", "Si", "N", "N", "N", "N", "O", "O"], "cell": [[8.8825, -5.4931, 9.7056], [-13.3237, 2.7465, 4.8528], [0.0, -10.9861, -9.7056]], "positions": [[-7.39, -1.41, 5.32], [-1.6, 0.82, 7.27], [-1.58, -0.84, 4.86], [-7.31, 1.06, 7.01], [-7.04, 0.2, 5.46], [-1.94, 0.68, 8.95], [-2.0, -0.68, 6.53], [-6.87, 0.64, 8.68], [-4.43, 1.59, 9.38], [-4.53, -1.61, 6.97], [-7.33, -6.3, -0.01], [-1.55, -4.67, 2.42], [-1.56, -6.34, 0.01], [-7.32, -4.69, 2.43], [-6.96, -6.19, 1.66], [-1.84, -4.82, 4.11], [-1.94, -6.18, 1.68], [-6.93, -4.93, 4.09], [-4.35, -4.05, 4.49], [-4.45, -7.09, 2.17], [-2.87, -3.59, 0.0], [2.86, -1.87, 2.45], [2.88, -3.62, 0.05], [-2.87, -1.93, 2.43], [-2.5, -3.44, 1.68], [2.49, -2.03, 4.12], [2.52, -3.4, 1.72], [-2.49, -2.09, 4.1], [-0.01, -1.16, 4.65], [0.02, -4.33, 2.14], [-2.82, -3.61, 4.84], [2.88, -1.9, 7.31], [2.86, -3.54, 4.87], [-2.95, -1.92, 7.27], [-2.53, -3.44, 6.52], [2.51, -2.03, 8.99], [2.51, -3.41, 6.56], [-2.56, -2.06, 8.95], [-0.02, -1.19, 9.46], [0.0, -4.28, 7.07], [-2.9, -3.58, 9.71], [2.92, -1.82, 12.11], [2.85, -3.54, 9.77], [-2.87, -1.92, 12.14], [-2.52, -3.44, 11.39], [2.68, -1.81, 13.81], [2.49, -3.38, 11.46], [-2.47, -2.07, 13.81], [0.05, -1.18, 14.31], [0.0, -4.34, 11.89], [1.59, -0.84, 0.01], [7.37, 1.03, 2.45], [7.43, -0.56, 0.0], [1.57, 0.85, 2.43], [1.9, -0.67, 1.68], [6.96, 0.74, 4.09], [7.03, -0.42, 1.65], [1.92, 0.7, 4.11], [4.43, 1.58, 4.59], [4.41, -1.43, 2.21], [-2.83, -9.06, -4.87], [2.87, -7.4, -2.42], [2.86, -9.06, -4.85], [-2.84, -7.39, -2.42], [-2.52, -8.91, -3.18], [2.52, -7.53, -0.74], [2.49, -8.91, -3.17], [-2.48, -7.57, -0.75], [0.01, -6.69, -0.22], [-0.03, -9.84, -2.72], [-2.87, -9.07, -0.01], [2.93, -7.37, 2.43], [2.85, -9.06, 0.0], [-2.88, -7.42, 2.43], [-2.53, -8.93, 1.67], [2.6, -7.48, 4.12], [2.52, -8.88, 1.68], [-2.49, -7.56, 4.1], [0.04, -6.71, 4.62], [-0.01, -9.79, 2.12], [-2.85, -9.08, 4.84], [2.88, -7.35, 7.34], [2.87, -9.01, 4.88], [-2.87, -7.4, 7.28], [-2.53, -8.92, 6.52], [2.52, -7.51, 9.02], [2.51, -8.83, 6.55], [-2.49, -7.55, 8.95], [0.01, -6.64, 9.53], [-0.01, -9.73, 7.05], [1.59, -6.31, -4.85], [7.3, -4.68, -2.33], [7.31, -6.29, -4.81], [1.55, -4.65, -2.41], [1.93, -6.16, -3.17], [6.95, -4.98, -0.66], [6.94, -6.18, -3.14], [1.88, -4.79, -0.73], [4.39, -4.25, -0.09], [4.44, -7.08, -2.67], [1.57, -6.31, 0.02], [7.25, -4.87, 2.31], [7.41, -6.52, -0.02], [1.58, -4.64, 2.45], [1.98, -6.14, 1.69], [6.86, -4.91, 3.99], [7.15, -6.49, 1.68], [1.91, -4.77, 4.13], [4.43, -3.85, 4.55], [4.5, -7.06, 2.13], [1.6, -6.29, 4.88], [7.3, -4.68, 7.22], [7.28, -6.38, 4.81], [1.57, -4.63, 7.33], [1.94, -6.13, 6.57], [6.91, -4.85, 8.89], [6.94, -6.2, 6.48], [1.92, -4.78, 9.02], [4.42, -3.89, 9.49], [4.45, -7.02, 7.07], [1.58, -6.28, 9.81], [7.32, -4.68, 12.11], [7.32, -6.34, 9.68], [1.56, -4.62, 12.26], [1.95, -6.15, 11.51], [6.95, -4.83, 13.79], [6.96, -6.2, 11.36], [1.87, -4.44, 13.96], [4.48, -3.86, 14.26], [4.43, -7.09, 11.96], [6.02, -3.57, 4.7], [11.76, -1.92, 7.27], [11.73, -3.59, 4.84], [6.03, -1.95, 7.21], [6.41, -3.44, 6.39], [11.43, -2.07, 8.95], [11.38, -3.44, 6.52], [6.42, -2.13, 8.88], [8.92, -1.2, 9.38], [8.88, -4.33, 7.04], [1.56, -11.79, -4.83], [7.3, -10.2, -2.49], [7.31, -11.83, -4.99], [1.54, -10.14, -2.42], [1.95, -11.65, -3.16], [6.92, -10.4, -0.82], [6.93, -11.7, -3.3], [1.87, -10.26, -0.74], [4.4, -9.47, -0.31], [4.45, -12.58, -2.67], [1.54, -11.79, 0.01], [7.33, -10.23, 2.4], [7.35, -11.88, -0.06], [1.56, -10.09, 2.43], [1.94, -11.6, 1.68], [6.94, -10.35, 4.08], [7.03, -11.74, 1.63], [1.85, -10.17, 4.11], [4.41, -9.47, 4.61], [4.49, -12.55, 2.07], [1.59, -11.69, 4.86], [7.32, -10.16, 7.28], [7.35, -11.84, 4.84], [1.56, -10.05, 7.3], [1.96, -11.53, 6.53], [6.95, -10.33, 8.95], [7.02, -11.69, 6.52], [1.92, -10.25, 8.98], [4.44, -9.4, 9.47], [4.51, -12.39, 7.07], [5.97, -9.19, -0.04], [11.75, -7.4, 2.44], [11.8, -9.09, 0.0], [6.03, -7.56, 2.4], [6.3, -9.08, 1.65], [11.38, -7.55, 4.11], [11.41, -8.92, 1.68], [6.36, -7.64, 4.08], [8.86, -6.68, 4.58], [8.88, -9.79, 2.18], [5.99, -9.13, 4.85], [11.76, -7.42, 7.3], [11.76, -9.06, 4.87], [6.01, -7.43, 7.27], [6.34, -8.95, 6.53], [11.45, -7.58, 8.99], [11.38, -8.92, 6.54], [6.4, -7.59, 8.94], [8.9, -6.66, 9.41], [8.87, -9.77, 7.02], [6.01, -14.59, -0.03], [11.75, -12.89, 2.43], [11.8, -14.57, 0.0], [6.05, -12.93, 2.39], [6.38, -14.45, 1.64], [11.4, -13.04, 4.11], [11.42, -14.41, 1.68], [6.42, -13.06, 4.07], [8.91, -12.16, 4.56], [8.88, -15.29, 2.17]]}}, "notes_on_the_results": {"doubts": ["At 27.1 eV an atom ends 0.81 bonds from its own site, close to where that site would count as empty or not, so the threshold for a vacancy may rest on our choice of that limit."]}, "run_times": ["r²SCAN relaxation of the crystal's own cell in VASP (10 atoms): 422 s on 16 vCPUs (Intel Xeon).", "r²SCAN relaxation in VASP (200 atoms): 617 s on 32 vCPUs (Intel Xeon).", "a leg of a r²SCAN trajectory in VASP, 18 runs (200 atoms): 363 to 3,783 s each on 32 vCPUs (AMD EPYC, Intel Xeon).", "r²SCAN relaxation after a trajectory, in VASP, 2 runs (200 atoms): 965 to 1,261 s each on 32 vCPUs (Intel Xeon).", "single points in VASP (r²SCAN, PBEsol, RPBE), 3 runs (200 atoms): 267 to 382 s each on 32 vCPUs (AMD EPYC).", "single point in VASP (r²SCAN), 4 runs (200 atoms): 325 to 769 s each on 32 vCPUs (AMD EPYC, Intel Xeon).", "single points in VASP (r²SCAN, HSE06), 3 runs (200 atoms): 1,207 to 1,570 s each on 32 vCPUs (AMD EPYC, Intel Xeon).", "r²SCAN single point in VASP, with Bader's charges by critic2 (200 atoms): 233 s on 32 vCPUs (AMD EPYC)."]}